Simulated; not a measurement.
{"formula": "TlBa2PrCu2O7", "space_group": "P4/mmm", "property": "refractive index and optical absorption", "method": {"name": "r²SCAN by independent particles, moved to HSE06's gap, without excitons, local fields, phonons or spin–orbit coupling", "program": "our DFT code", "known_error": "We have no test on magnets or with 4f electrons held in the core, and in our tests on 54 other crystals with direct gaps over 1.2 eV, it missed the refractive index measured below the gap by 3% on average."}, "notes": ["Spin–orbit coupling, which is left out, may change the gap and this spectrum.", "The onsets share the error of HSE06's gap. In our tests on nine magnetic oxides of copper, HSE06's gap was always wider than the measured one, by 1.4 eV on average.", "The remaining notes are on the crystal's structure and ground state.", "Pr is calculated as trivalent, with its 4f electrons held in the core, so their moment and levels are left out. Its PAW file is pslibrary's, regenerated with an added f projector that was set by agreement with VASP.", "The ground state's values with spin–orbit coupling are our DFT code's without it, plus the changes that VASP finds in r²SCAN, since our DFT code can't add it with our PAW files that hold 4f electrons in the core.", "r²SCAN can choose the wrong magnetic order, or give one to a crystal that really has none."], "caution": "The crystal's structure or ground state is in some doubt; see the notes after the results.", "structure": {"cell": {"a": 3.892, "c": 12.68}, "sites": [["Tl", "1a", 0, 0, 0], ["Ba", "2h", 0.5, 0.5, 0.2034], ["Pr", "1d", 0.5, 0.5, 0.5], ["Cu", "2g", 0, 0, 0.3638], ["O", "1c", 0.5, 0.5, 0], ["O", "2g", 0, 0, 0.1636], ["O", "4i", 0, 0.5, 0.3771]], "relaxed_in": "r²SCAN", "starting_structure": "a calculated one from the Open Quantum Materials Database"}, "values": {"refractive_index_at_long_wavelengths": 2.36, "electronic_permittivity": 5.57, "refractive_index_at_589_nm": 2.62, "refractive_index_at_589_nm_by_polarisation": {"across c": 2.74, "along c": 2.35}, "birefringence_at_long_wavelengths": 0.201, "birefringence_at_589_nm": 0.397, "abbe_number": null, "onset_of_direct_absorption_at_1_per_μm_eV": 2.41, "onset_above_band_gap_eV": 0.0, "onset_of_direct_absorption_at_10_per_μm_eV": 2.94, "direct_absorption_at_589_nm_per_μm": 0, "efficiency_of_an_ideal_solar_cell_0.5_μm_thick_by_direct_absorption_percent": 13.9}, "ground_state": {"method": "r²SCAN", "program": "our DFT code", "energy_above_hull_meV_per_atom": 0, "magnetic_order_without_4f_moments": "antiferromagnetic"}, "notes_on_the_results": {"notes": ["Every transition is moved up by 1.73 eV, which makes the least direct gap 2.41 eV, as in HSE06. That is also its band gap.", "The transition across r²SCAN's least direct gap is forbidden or nearly so: its Kane energy 2|p|²/m is under 0.01 eV. No transition at that point up to 3.0 eV higher has a mean Kane energy of 1 eV.", "The polarisations' onsets lie close together: their spread, from where one reaches 1 per μm to where all do, is 0.03 eV.", "Up to 9 eV, the mean ε₂, smoothed, has peaks of 9.9 at 3.1 eV and 4.5 at 5.3 eV.", "The mean index rises by 0.3265 from 656 to 486 nm, for an Abbe number of 5.0, which doesn't count, since the crystal absorbs at or near those wavelengths.", "Sunlight (AM1.5G) offers 7.4 mA/cm² above the band gap of 2.41 eV, of which a film 500 nm thick on a mirror, with no reflection at its front, absorbs 7.1. With only the radiative loss of a perfect absorber with that gap, a film's efficiency would be 13.9%. That is as uncertain as the absorption near the edge.", "The shift exceeds the gap that it corrects, so the strength of the absorption near the edge is uncertain. Where that absorption is strong, the index is uncertain too, even at long wavelengths. In a magnet one shift for all transitions is crude, and those within an ion's own shell, which colour many such crystals, are missing. With Tl, spin–orbit coupling could lower the edge by as much as 1.2 eV. If p, d or f levels of Tl form a band edge, spin–orbit coupling mixes them, which can brighten a weak or forbidden transition, though not one that parity forbids. The 4f electrons of Pr are held in the core, so every transition from or to them is missing, and the real crystal can absorb light below these onsets.", "The remaining notes are on the crystal's structure and ground state.", "Without a U, the gap in r²SCAN of a compound with moments on an open d shell can be several times too narrow."]}, "run_times": {"this_property": ["Our DFT code, HSE06 single point with band energies (26 atoms, 16 k-points, bands at 2 k-points, spin-polarised): 4.5 min on 16 vCPUs (AMD EPYC).", "Our DFT code, r²SCAN single point with independent-particle optics, 2 runs (26 atoms, 100 k-points, spin-polarised): 44 s (1 k-point for the optics, 64 empty bands) and 15 min (111 empty bands) on 16 vCPUs (AMD EPYC).", "Together these used 5.3 vCPU-hours."]}}